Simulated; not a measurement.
{"formula": "VMo2S4", "space_group": "C2/m", "property": "orbital make-up of the electronic states", "method": {"name": "r²SCAN, with Löwdin's projections of the states", "program": "our DFT code", "known_error": "In our tests on 61 crystals, our DFT code and VASP agreed within 0.05 eV on a centre and 1 point on a share nine times in ten, but another choice of orbitals often changes a share by 10 to 60% of itself, and typically moves a centre by 0.1 eV, or by 0.3 for an early metal's d and 0.7 for a metal's p."}, "notes": ["Our DFT code projects the states on free atoms' orbitals, made orthogonal by Löwdin's method, and our own script averages over energy, so counts and shares are approximate.", "A shell's centre is the mean energy of the middle 80% of its filled states, over all its element's atoms, and its marks are the means around their 10% and 90% points. Its count includes its share of the bonds, so a formally empty shell has one too.", "Energies are from the valence-band top, and states are counted down to −17 eV. A shell may have gaps between its marks, so its centre is a mean and needn't be a level. Weight in a distant band can pull a mark far out, and the centre too.", "The shares of the highest filled and the lowest empty state are means over any states that are degenerate with them. Those within 0.3 eV can differ, since a flatter band nearby can outweigh that state.", "The rest of the states lies in shells that aren't named, such as most elements' outer s, or in no orbital, as between the atoms. Most metals' empty p shells aren't projected on, so their neighbours' counts and shares take in part of that weight.", "The remaining notes are on the crystal's structure and ground state.", "r²SCAN can choose the wrong magnetic order, or give one to a crystal that really has none."], "caution": "The crystal's structure or ground state is in some doubt; see the notes after the results.", "values": {"filled_shells": {"V 3d": {"electrons_per_atom": 3.8, "centre_eV": -1.88, "lower_mark_eV": -5.7, "upper_mark_eV": -0.3}, "Mo 4d": {"electrons_per_atom": 5.1, "centre_eV": -3.56, "lower_mark_eV": null, "upper_mark_eV": -0.8}, "S 3p": {"electrons_per_atom": 4.5, "centre_eV": -4.72, "lower_mark_eV": -6.7, "upper_mark_eV": -2.4}}, "shares_within_0.3_eV_of_the_valence_band_top_percent": {"Mo 4d": 43, "V 3d": 36, "S 3p": 16, "the rest": 5}, "shares_within_0.3_eV_of_the_conduction_band_bottom_percent": {"Mo 4d": 67, "V 3d": 15, "S 3p": 12, "the rest": 5}, "shares_of_the_highest_filled_state_percent": {"V 3d": 46, "Mo 4d": 29, "S 3p": 20, "the rest": 6}, "shares_of_the_lowest_empty_state_percent": {"Mo 4d": 74, "S 3p": 13, "V 3d": 6, "the rest": 7}}, "structure": {"cell": {"a": 13.026, "b": 3.256, "c": 5.961, "beta": 113.73}, "sites": [["V", "2a", 0, 0, 0], ["Mo", "4i", 0.2571, 0, 0.3154], ["S", "4i", 0.1087, 0, 0.4483], ["S", "4i", 0.3616, 0, 0.0229]], "relaxed_in": "r²SCAN", "starting_structure": "a measured one from the Crystallography Open Database"}, "ground_state": {"method": "r²SCAN", "program": "our DFT code", "energy_above_hull_meV_per_atom": 21, "magnetic_order": "antiferromagnetic"}, "notes_on_the_results": {"notes": ["Part of Mo 4d lies far down, among the s bands, which pull its lower mark down to −8.4 eV, so that isn't given as a value.", "The remaining notes are on the crystal's structure and ground state.", "In its magnetic order, a distortion strains the crystal by up to 0.2%, which is averaged out in the structure that is given.", "Calculated moments can open a gap as narrow as this crystal's in one that is really a metal, as r²SCAN's do in TaSe₂, though a real gap may also be wider."]}, "run_times": {"this_property": ["Our DFT code, r²SCAN single point with density of states (14 atoms, 150 k-points, 900-point k-mesh for the density of states, spin-polarised): 41 s on 16 vCPUs (AMD EPYC)."]}}